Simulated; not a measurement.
{"material": "amorphous GeSiO₄ on 4H-SiC", "family": "amorphous insulators on GaN and silicon carbide", "design": {"channel": "4H-SiC", "host": "Ge", "guest": "Si", "share": 0.5, "nitrogen": 0}, "what": "one periodic stack of amorphous GeSiO₄ and 4H-SiC(0001), with two interfaces", "formula": "C120Ge18H24O84Si138", "method": "Quenched from the melt with the learned potential PET-MAD, and partly relaxed in r²SCAN with the channel's inner planes held. The barriers use this stack's line-up, HSE06 edges for the channel, and dielectric-dependent PBE0 edges for the vibrating glass. The channel is two mirrored halves, whose backs are capped with hydrogen and face each other across a gap.", "check_against_measurements": {"summary": "Barriers for holes were compared with 18 photoemission values from three groups, mostly of simple oxides on GaN. A change of insulator within one group's values was 0.63 eV off, against 1.03 eV for predicting no change, but among the metal oxides alone it was hardly better than predicting no change. Barriers for electrons failed the same check (1.6 eV off, no better than no change), and oxynitrides, the interface's own dipole and the other properties are unchecked.", "properties": {"barrier for holes": {"bar": "missed, with an error in a change of 0.63 eV, where 0.5 was allowed and predicting no change gives 1.03", "least_change_taken_as_resolved": "0.65 eV"}}, "failed": {"barrier for electrons": "an error in a change of 1.63 eV, against a bar of 0.50 and 1.60 for predicting no change"}}, "known_limit": "Against 12 measured cases on GaN and SiC, ten of this method's conduction edges were within about 0.8 eV, as often high as low. MgO's was about 3 eV too low, and that of an oxide of Al and Ti 1.5 eV too high. So a change in the barrier for electrons between insulators was no better than predicting none.", "caveats": ["By our own rule, a cell is partly crystallised if its cations' strongest Bragg peak is over half a perfect crystal's. Glassy ones have 0.15 to 0.4 of it, and some lie between.", "The hybrid's gaps of these glasses can miss those of real films by about 2 eV either way. Silica's is 9.9 eV against a measured 8.9 (Afanas'ev and Stesmans, 2000), and MgO's barriers on GaN are 2.3 eV for holes and 0.1 for electrons, against a measured 1.2 and 2.8 (Supardan and colleagues, 2019)."], "against_photoemission": "This very pair wasn't compared. In the check's SiO₂ on 4H-SiC, the insulator's conduction edge over the channel's valence edge is 0.13 eV above one group's measured value, and the barrier for holes is 0.88 eV above one group's measured value. This design may miss by another amount.", "quench_ps": 13.8, "partly_crystallised": false, "strongest_bragg_peak_of_the_cations": 0.243, "barriers_ev": {"electrons": 2.601, "holes": 2.477}, "r2scan_gap_at_one_k_point_ev": 0.007, "largest_force_left_ev_angstrom": 0.107, "structure_from_learned_potential": {"lattice_angstrom": [[9.228, 5.328, 0.0], [-9.228, 5.328, 0.0], [0.0, 0.0, 47.789]], "sites_fractional": [["Si", 0.999, 0.4957, 0.5727], ["Si", 0.1675, 0.8315, 0.5744], ["Si", 0.0041, 0.9972, 0.5761], ["Si", 0.1655, 0.334, 0.5722], ["Si", 0.3353, 0.6691, 0.5731], ["Si", 0.3339, 0.1782, 0.5755], ["Si", 0.5046, 0.5085, 0.5728], ["Si", 0.671, 0.8389, 0.5743], ["Si", 0.5029, 0.0071, 0.5739], ["Si", 0.6676, 0.3409, 0.5736], ["Si", 0.8334, 0.6638, 0.5742], ["Si", 0.8356, 0.1721, 0.5741], ["C", 0.167, 0.666, 0.5603], ["C", 0.3331, 0.0056, 0.5622], ["C", 0.1652, 0.1658, 0.5607], ["C", 0.3342, 0.5022, 0.56], ["C", 0.5027, 0.8379, 0.5608], ["C", 0.4996, 0.3379, 0.5602], ["C", 0.6713, 0.6729, 0.5601], ["C", 0.8389, 0.0045, 0.562], ["C", 0.6688, 0.1715, 0.5606], ["C", 0.836, 0.5017, 0.5595], ["C", 0.0012, 0.8323, 0.5613], ["C", 0.0005, 0.3329, 0.5591], ["Si", 0.1664, 0.6665, 0.5209], ["Si", 0.3331, 0.0015, 0.5217], ["Si", 0.166, 0.1656, 0.5212], ["Si", 0.3334, 0.5004, 0.5207], ["Si", 0.5007, 0.8343, 0.5211], ["Si", 0.4995, 0.3337, 0.521], ["Si", 0.6677, 0.6679, 0.5209], ["Si", 0.8349, 0.0009, 0.5216], ["Si", 0.6671, 0.1676, 0.5211], ["Si", 0.8337, 0.5004, 0.5207], ["Si", 0.0001, 0.8332, 0.5215], ["Si", 0.9997, 0.3329, 0.5203], ["C", 0.1667, 0.5, 0.5077], ["C", 0.3333, 0.8333, 0.5077], ["C", 0.1667, 1.0, 0.5077], ["C", 0.3333, 0.3333, 0.5077], ["C", 0.5, 0.6667, 0.5077], ["C", 0.5, 0.1667, 0.5077], ["C", 0.6667, 0.5, 0.5077], ["C", 0.8333, 0.8333, 0.5077], ["C", 0.6667, 1.0, 0.5077], ["C", 0.8333, 0.3333, 0.5077], ["C", 0.0, 0.6667, 0.5077], ["C", 0.0, 0.1667, 0.5077], ["Si", 0.1667, 0.5, 0.4681], ["Si", 0.3333, 0.8333, 0.4681], ["Si", 0.1667, 1.0, 0.4681], ["Si", 0.3333, 0.3333, 0.4681], ["Si", 0.5, 0.6667, 0.4681], ["Si", 0.5, 0.1667, 0.4681], ["Si", 0.6667, 0.5, 0.4681], ["Si", 0.8333, 0.8333, 0.4681], ["Si", 0.6667, 1.0, 0.4681], ["Si", 0.8333, 0.3333, 0.4681], ["Si", 0.0, 0.6667, 0.4681], ["Si", 0.0, 0.1667, 0.4681], ["C", 0.1667, 0.6667, 0.4549], ["C", 0.3333, 0.0, 0.4549], ["C", 0.1667, 0.1667, 0.4549], ["C", 0.3333, 0.5, 0.4549], ["C", 0.5, 0.8333, 0.4549], ["C", 0.5, 0.3333, 0.4549], ["C", 0.6667, 0.6667, 0.4549], ["C", 0.8333, 0.0, 0.4549], ["C", 0.6667, 0.1667, 0.4549], ["C", 0.8333, 0.5, 0.4549], ["C", 0.0, 0.8333, 0.4549], ["C", 0.0, 0.3333, 0.4549], ["Si", 0.1667, 0.6667, 0.4154], ["Si", 0.3333, 0.0, 0.4154], ["Si", 0.1667, 0.1667, 0.4154], ["Si", 0.3333, 0.5, 0.4154], ["Si", 0.5, 0.8333, 0.4154], ["Si", 0.5, 0.3333, 0.4154], ["Si", 0.6667, 0.6667, 0.4154], ["Si", 0.8333, 0.0, 0.4154], ["Si", 0.6667, 0.1667, 0.4154], ["Si", 0.8333, 0.5, 0.4154], ["Si", 0.0, 0.8333, 0.4154], ["Si", 0.0, 0.3333, 0.4154], ["C", 1.0, 0.5, 0.4023], ["C", 0.1667, 0.8333, 0.4023], ["C", 0.0, 0.0, 0.4023], ["C", 0.1667, 0.3333, 0.4023], ["C", 0.3333, 0.6667, 0.4023], ["C", 0.3333, 0.1667, 0.4023], ["C", 0.5, 0.5, 0.4023], ["C", 0.6667, 0.8333, 0.4023], ["C", 0.5, 1.0, 0.4023], ["C", 0.6667, 0.3333, 0.4023], ["C", 0.8333, 0.6667, 0.4023], ["C", 0.8333, 0.1667, 0.4023], ["Si", 1.0, 0.5, 0.3627], ["Si", 0.1667, 0.8333, 0.3627], ["Si", 0.0, 0.0, 0.3627], ["Si", 0.1667, 0.3333, 0.3627], ["Si", 0.3333, 0.6667, 0.3627], ["Si", 0.3333, 0.1667, 0.3627], ["Si", 0.5, 0.5, 0.3627], ["Si", 0.6667, 0.8333, 0.3627], ["Si", 0.5, 1.0, 0.3627], ["Si", 0.6667, 0.3333, 0.3627], ["Si", 0.8333, 0.6667, 0.3627], ["Si", 0.8333, 0.1667, 0.3627], ["C", 0.1667, 0.6667, 0.3495], ["C", 0.3333, 0.0, 0.3495], ["C", 0.1667, 0.1667, 0.3495], ["C", 0.3333, 0.5, 0.3495], ["C", 0.5, 0.8333, 0.3495], ["C", 0.5, 0.3333, 0.3495], ["C", 0.6667, 0.6667, 0.3495], ["C", 0.8333, 0.0, 0.3495], ["C", 0.6667, 0.1667, 0.3495], ["C", 0.8333, 0.5, 0.3495], ["C", 0.0, 0.8333, 0.3495], ["C", 0.0, 0.3333, 0.3495], ["H", 0.1667, 0.6667, 0.3271], ["H", 0.3333, 0.0, 0.3271], ["H", 0.1667, 0.1667, 0.3271], ["H", 0.3333, 0.5, 0.3271], ["H", 0.5, 0.8333, 0.3271], ["H", 0.5, 0.3333, 0.3271], ["H", 0.6667, 0.6667, 0.3271], ["H", 0.8333, 0.0, 0.3271], ["H", 0.6667, 0.1667, 0.3271], ["H", 0.8333, 0.5, 0.3271], ["H", 0.0, 0.8333, 0.3271], ["H", 0.0, 0.3333, 0.3271], ["Si", 0.0004, 0.5004, 0.9997], ["Si", 0.1704, 0.8348, 0.0002], ["Si", 0.0036, 0.0011, 0.0019], ["Si", 0.1683, 0.3345, 0.0012], ["Si", 0.3376, 0.6671, 0.9994], ["Si", 0.3327, 0.1746, 0.9983], ["Si", 0.5034, 0.5029, 0.0023], ["Si", 0.6627, 0.8288, 0.0003], ["Si", 0.5001, 0.0043, 0.9999], ["Si", 0.6694, 0.3366, 0.0001], ["Si", 0.8369, 0.6734, 0.9996], ["Si", 0.8309, 0.1591, 0.9973], ["C", 0.1697, 0.6667, 0.0127], ["C", 0.3338, 0.006, 0.0125], ["C", 0.1681, 0.1686, 0.0142], ["C", 0.3346, 0.5018, 0.0144], ["C", 0.4995, 0.8361, 0.0134], ["C", 0.501, 0.3337, 0.0134], ["C", 0.6703, 0.6684, 0.0145], ["C", 0.8321, 0.9973, 0.0129], ["C", 0.6699, 0.1683, 0.0125], ["C", 0.8356, 0.5047, 0.0129], ["C", 0.0036, 0.8341, 0.014], ["C", 0.9967, 0.3302, 0.0121], ["Si", 0.1674, 0.6665, 0.0523], ["Si", 0.3333, 0.0016, 0.0522], ["Si", 0.1675, 0.1671, 0.053], ["Si", 0.3334, 0.5006, 0.053], ["Si", 0.4997, 0.8338, 0.0525], ["Si", 0.4998, 0.3327, 0.0526], ["Si", 0.6678, 0.6672, 0.0531], ["Si", 0.8327, 0.9998, 0.0523], ["Si", 0.6677, 0.1668, 0.0521], ["Si", 0.8337, 0.5011, 0.0523], ["Si", 0.0005, 0.833, 0.0529], ["Si", 0.9986, 0.3322, 0.052], ["C", 0.1667, 0.5, 0.0657], ["C", 0.3333, 0.8333, 0.0657], ["C", 0.1667, 1.0, 0.0657], ["C", 0.3333, 0.3333, 0.0657], ["C", 0.5, 0.6667, 0.0657], ["C", 0.5, 0.1667, 0.0657], ["C", 0.6667, 0.5, 0.0657], ["C", 0.8333, 0.8333, 0.0657], ["C", 0.6667, 1.0, 0.0657], ["C", 0.8333, 0.3333, 0.0657], ["C", 0.0, 0.6667, 0.0657], ["C", 0.0, 0.1667, 0.0657], ["Si", 0.1667, 0.5, 0.1054], ["Si", 0.3333, 0.8333, 0.1054], ["Si", 0.1667, 1.0, 0.1054], ["Si", 0.3333, 0.3333, 0.1054], ["Si", 0.5, 0.6667, 0.1054], ["Si", 0.5, 0.1667, 0.1054], ["Si", 0.6667, 0.5, 0.1054], ["Si", 0.8333, 0.8333, 0.1054], ["Si", 0.6667, 1.0, 0.1054], ["Si", 0.8333, 0.3333, 0.1054], ["Si", 0.0, 0.6667, 0.1054], ["Si", 0.0, 0.1667, 0.1054], ["C", 0.1667, 0.6667, 0.1186], ["C", 0.3333, 0.0, 0.1186], ["C", 0.1667, 0.1667, 0.1186], ["C", 0.3333, 0.5, 0.1186], ["C", 0.5, 0.8333, 0.1186], ["C", 0.5, 0.3333, 0.1186], ["C", 0.6667, 0.6667, 0.1186], ["C", 0.8333, 0.0, 0.1186], ["C", 0.6667, 0.1667, 0.1186], ["C", 0.8333, 0.5, 0.1186], ["C", 0.0, 0.8333, 0.1186], ["C", 0.0, 0.3333, 0.1186], ["Si", 0.1667, 0.6667, 0.1581], ["Si", 0.3333, 0.0, 0.1581], ["Si", 0.1667, 0.1667, 0.1581], ["Si", 0.3333, 0.5, 0.1581], ["Si", 0.5, 0.8333, 0.1581], ["Si", 0.5, 0.3333, 0.1581], ["Si", 0.6667, 0.6667, 0.1581], ["Si", 0.8333, 0.0, 0.1581], ["Si", 0.6667, 0.1667, 0.1581], ["Si", 0.8333, 0.5, 0.1581], ["Si", 0.0, 0.8333, 0.1581], ["Si", 0.0, 0.3333, 0.1581], ["C", 1.0, 0.5, 0.1711], ["C", 0.1667, 0.8333, 0.1711], ["C", 0.0, 0.0, 0.1711], ["C", 0.1667, 0.3333, 0.1711], ["C", 0.3333, 0.6667, 0.1711], ["C", 0.3333, 0.1667, 0.1711], ["C", 0.5, 0.5, 0.1711], ["C", 0.6667, 0.8333, 0.1711], ["C", 0.5, 1.0, 0.1711], ["C", 0.6667, 0.3333, 0.1711], ["C", 0.8333, 0.6667, 0.1711], ["C", 0.8333, 0.1667, 0.1711], ["Si", 1.0, 0.5, 0.2107], ["Si", 0.1667, 0.8333, 0.2107], ["Si", 0.0, 0.0, 0.2107], ["Si", 0.1667, 0.3333, 0.2107], ["Si", 0.3333, 0.6667, 0.2107], ["Si", 0.3333, 0.1667, 0.2107], ["Si", 0.5, 0.5, 0.2107], ["Si", 0.6667, 0.8333, 0.2107], ["Si", 0.5, 1.0, 0.2107], ["Si", 0.6667, 0.3333, 0.2107], ["Si", 0.8333, 0.6667, 0.2107], ["Si", 0.8333, 0.1667, 0.2107], ["C", 0.1667, 0.6667, 0.2239], ["C", 0.3333, 0.0, 0.2239], ["C", 0.1667, 0.1667, 0.2239], ["C", 0.3333, 0.5, 0.2239], ["C", 0.5, 0.8333, 0.2239], ["C", 0.5, 0.3333, 0.2239], ["C", 0.6667, 0.6667, 0.2239], ["C", 0.8333, 0.0, 0.2239], ["C", 0.6667, 0.1667, 0.2239], ["C", 0.8333, 0.5, 0.2239], ["C", 0.0, 0.8333, 0.2239], ["C", 0.0, 0.3333, 0.2239], ["H", 0.1667, 0.6667, 0.2463], ["H", 0.3333, 0.0, 0.2463], ["H", 0.1667, 0.1667, 0.2463], ["H", 0.3333, 0.5, 0.2463], ["H", 0.5, 0.8333, 0.2463], ["H", 0.5, 0.3333, 0.2463], ["H", 0.6667, 0.6667, 0.2463], ["H", 0.8333, 0.0, 0.2463], ["H", 0.6667, 0.1667, 0.2463], ["H", 0.8333, 0.5, 0.2463], ["H", 0.0, 0.8333, 0.2463], ["H", 0.0, 0.3333, 0.2463], ["O", 0.8119, 0.3769, 0.6469], ["Si", 0.6913, 0.8668, 0.6418], ["O", 0.7158, 0.5748, 0.8821], ["O", 0.4568, 0.4457, 0.8665], ["O", 0.3185, 0.6666, 0.7805], ["O", 0.6355, 0.3276, 0.8435], ["O", 0.8074, 0.6148, 0.7686], ["O", 0.3564, 0.8635, 0.6537], ["O", 0.9693, 0.4702, 0.6956], ["O", 0.8507, 0.456, 0.9198], ["O", 0.1563, 0.3828, 0.6967], ["O", 0.6443, 0.8051, 0.967], ["O", 0.12, 0.1627, 0.7249], ["Ge", 0.4907, 0.6425, 0.9477], ["O", 0.5628, 0.6521, 0.776], ["Si", 0.0316, 0.3304, 0.8376], ["O", 0.2144, 0.7484, 0.8222], ["O", 0.6825, 0.8565, 0.608], ["Si", 0.2455, 0.2822, 0.6284], ["O", 0.8954, 0.645, 0.6582], ["O", 0.1729, 0.3331, 0.9679], ["Si", 0.1801, 0.8245, 0.9325], ["O", 0.2995, 0.136, 0.758], ["O", 0.6651, 0.3604, 0.6065], ["Si", 0.9118, 0.3323, 0.6292], ["Si", 0.7433, 0.2601, 0.7262], ["Ge", 0.0233, 0.6166, 0.674], ["O", 0.3842, 0.2832, 0.6891], ["O", 0.8265, 0.6512, 0.6079], ["O", 0.5882, 0.6877, 0.9163], ["O", 0.8841, 0.1798, 0.7769], ["Ge", 0.0511, 0.2694, 0.9007], ["Ge", 0.673, 0.3514, 0.9304], ["O", 0.3261, 0.2121, 0.6093], ["Ge", 0.3796, 0.8514, 0.8419], ["O", 0.614, 0.4827, 0.6518], ["O", 0.4895, 0.78, 0.8277], ["Si", 0.0221, 0.9909, 0.6451], ["O", 0.8512, 0.2186, 0.7085], ["Ge", 0.2476, 0.7349, 0.6291], ["O", 0.3301, 0.1966, 0.964], ["Si", 0.8803, 0.512, 0.771], ["O", 0.4948, 0.0161, 0.9665], ["Ge", 0.542, 0.5233, 0.8991], ["O", 0.8096, 0.4234, 0.7998], ["O", 0.0182, 0.9814, 0.6102], ["O", 0.3528, 0.6653, 0.9653], ["Ge", 0.7792, 0.0323, 0.9306], ["O", 0.2107, 0.3178, 0.7829], ["Si", 0.9886, 0.3329, 0.6887], ["O", 0.6115, 0.2595, 0.7086], ["Si", 0.5026, 0.0161, 0.9325], ["O", 0.5127, 0.5359, 0.6059], ["O", 0.0149, 0.0026, 0.9683], ["Si", 0.5135, 0.5418, 0.6398], ["O", 0.8487, 0.6968, 0.9653], ["O", 0.3815, 0.422, 0.7355], ["O", 0.5928, 0.9369, 0.9245], ["O", 0.6569, 0.1385, 0.75], ["Ge", 0.6277, 0.4852, 0.8511], ["O", 0.5151, 0.3791, 0.7853], ["O", 0.8637, 0.1525, 0.9029], ["O", 0.1693, 0.8158, 0.6085], ["Si", 0.4651, 0.1879, 0.6897], ["Ge", 0.7667, 0.5057, 0.6336], ["O", 0.8357, 0.4093, 0.7441], ["Ge", 0.5151, 0.019, 0.6437], ["O", 0.0252, 0.0169, 0.7727], ["O", 0.5064, 0.5108, 0.9688], ["O", 0.8415, 0.1902, 0.6083], ["O", 0.338, 0.6743, 0.6073], ["O", 0.8392, 0.9124, 0.9235], ["Ge", 0.0351, 0.1708, 0.7882], ["O", 0.3617, 0.4714, 0.925], ["O", 0.1217, 0.4718, 0.818], ["Si", 0.7414, 0.2993, 0.8232], ["O", 0.0734, 0.4039, 0.9237], ["Ge", 0.358, 0.3196, 0.7656], ["O", 0.5063, 0.02, 0.6075], ["O", 0.5391, 0.3889, 0.922], ["O", 0.6765, 0.3437, 0.9669], ["O", 0.136, 0.5922, 0.6503], ["Si", 0.7069, 0.095, 0.7783], ["Ge", 0.2633, 0.315, 0.7085], ["O", 0.1332, 0.163, 0.6498], ["O", 0.3394, 0.0298, 0.7007], ["O", 0.6535, 0.987, 0.6539], ["Ge", 0.4991, 0.7554, 0.7916], ["O", 0.1592, 0.3289, 0.6063], ["Ge", 0.9318, 0.8579, 0.9443], ["O", 0.3461, 0.4248, 0.6471], ["O", 0.8701, 0.3065, 0.8425], ["O", 0.0216, 0.1839, 0.8245], ["O", 0.8193, 0.1344, 0.9632], ["O", 0.8535, 0.9216, 0.6535], ["Si", 0.1688, 0.912, 0.6966], ["O", 0.143, 0.7516, 0.6963], ["O", 0.9984, 0.5036, 0.9663], ["O", 0.5708, 0.7041, 0.652], ["Si", 0.1329, 0.0494, 0.7458], ["O", 0.6887, 0.6049, 0.8231], ["O", 0.5139, 0.1655, 0.6587], ["Si", 0.1752, 0.62, 0.7994], ["O", 0.3396, 0.9327, 0.9208], ["O", 0.1502, 0.1942, 0.9163], ["Ge", 0.6503, 0.5642, 0.7876], ["O", 0.1766, 0.8334, 0.9666], ["O", 0.0953, 0.9327, 0.6681], ["Ge", 0.2748, 0.3017, 0.9425], ["O", 0.5988, 0.1741, 0.9195], ["O", 0.0518, 0.6019, 0.7773], ["O", 0.1063, 0.349, 0.8682], ["O", 0.1288, 0.6634, 0.9224], ["O", 0.6577, 0.1447, 0.807], ["O", 0.0616, 0.8651, 0.9219], ["O", 0.0928, 0.9116, 0.7266], ["Si", 0.0093, 0.5034, 0.9324], ["O", 0.9783, 0.2886, 0.6556], ["O", 0.9928, 0.4705, 0.6066], ["O", 0.6286, 0.9228, 0.7788]]}, "structure_after_r2scan": {"lattice_angstrom": [[9.228, 5.328, 0.0], [-9.228, 5.328, 0.0], [0.0, 0.0, 47.789]], "sites_fractional": [["Si", 0.9968, 0.4931, 0.5727], ["Si", 0.166, 0.829, 0.5746], ["Si", 0.0026, 0.9951, 0.576], ["Si", 0.1644, 0.3322, 0.5722], ["Si", 0.3337, 0.6671, 0.573], ["Si", 0.3324, 0.1763, 0.5754], ["Si", 0.5034, 0.5071, 0.5729], ["Si", 0.6695, 0.8373, 0.5742], ["Si", 0.5012, 0.0053, 0.5741], ["Si", 0.6664, 0.3392, 0.5732], ["Si", 0.8319, 0.6619, 0.5743], ["Si", 0.8343, 0.1696, 0.5737], ["C", 0.1645, 0.663, 0.5602], ["C", 0.3308, 0.003, 0.5622], ["C", 0.163, 0.1633, 0.5604], ["C", 0.3323, 0.4998, 0.5599], ["C", 0.5007, 0.8357, 0.5608], ["C", 0.4969, 0.3358, 0.56], ["C", 0.6694, 0.6708, 0.56], ["C", 0.8368, 0.0018, 0.5616], ["C", 0.6664, 0.1687, 0.5604], ["C", 0.8341, 0.4992, 0.5593], ["C", 0.9993, 0.8297, 0.5613], ["C", 0.9992, 0.3306, 0.5589], ["Si", 0.1662, 0.6662, 0.521], ["Si", 0.333, 0.0014, 0.5218], ["Si", 0.1661, 0.1657, 0.5212], ["Si", 0.3336, 0.5003, 0.5208], ["Si", 0.5007, 0.8343, 0.5213], ["Si", 0.4997, 0.3337, 0.5209], ["Si", 0.6679, 0.6681, 0.521], ["Si", 0.8351, 0.0009, 0.5216], ["Si", 0.6671, 0.1676, 0.5211], ["Si", 0.834, 0.5005, 0.5207], ["Si", 0.0001, 0.833, 0.5215], ["Si", 0.0001, 0.333, 0.5203], ["C", 0.1667, 0.5, 0.5077], ["C", 0.3333, 0.8333, 0.5077], ["C", 0.1667, 1.0, 0.5077], ["C", 0.3333, 0.3333, 0.5077], ["C", 0.5, 0.6667, 0.5077], ["C", 0.5, 0.1667, 0.5077], ["C", 0.6667, 0.5, 0.5077], ["C", 0.8333, 0.8333, 0.5077], ["C", 0.6667, 1.0, 0.5077], ["C", 0.8333, 0.3333, 0.5077], ["C", 0.0, 0.6667, 0.5077], ["C", 0.0, 0.1667, 0.5077], ["Si", 0.1667, 0.5, 0.4681], ["Si", 0.3333, 0.8333, 0.4681], ["Si", 0.1667, 1.0, 0.4681], ["Si", 0.3333, 0.3333, 0.4681], ["Si", 0.5, 0.6667, 0.4681], ["Si", 0.5, 0.1667, 0.4681], ["Si", 0.6667, 0.5, 0.4681], ["Si", 0.8333, 0.8333, 0.4681], ["Si", 0.6667, 1.0, 0.4681], ["Si", 0.8333, 0.3333, 0.4681], ["Si", 0.0, 0.6667, 0.4681], ["Si", 0.0, 0.1667, 0.4681], ["C", 0.1667, 0.6667, 0.4549], ["C", 0.3333, 0.0, 0.4549], ["C", 0.1667, 0.1667, 0.4549], ["C", 0.3333, 0.5, 0.4549], ["C", 0.5, 0.8333, 0.4549], ["C", 0.5, 0.3333, 0.4549], ["C", 0.6667, 0.6667, 0.4549], ["C", 0.8333, 0.0, 0.4549], ["C", 0.6667, 0.1667, 0.4549], ["C", 0.8333, 0.5, 0.4549], ["C", 0.0, 0.8333, 0.4549], ["C", 0.0, 0.3333, 0.4549], ["Si", 0.1667, 0.6667, 0.4154], ["Si", 0.3333, 0.0, 0.4154], ["Si", 0.1667, 0.1667, 0.4154], ["Si", 0.3333, 0.5, 0.4154], ["Si", 0.5, 0.8333, 0.4154], ["Si", 0.5, 0.3333, 0.4154], ["Si", 0.6667, 0.6667, 0.4154], ["Si", 0.8333, 0.0, 0.4154], ["Si", 0.6667, 0.1667, 0.4154], ["Si", 0.8333, 0.5, 0.4154], ["Si", 0.0, 0.8333, 0.4154], ["Si", 0.0, 0.3333, 0.4154], ["C", 1.0, 0.5, 0.4023], ["C", 0.1667, 0.8333, 0.4023], ["C", 0.0, 0.0, 0.4023], ["C", 0.1667, 0.3333, 0.4023], ["C", 0.3333, 0.6667, 0.4023], ["C", 0.3333, 0.1667, 0.4023], ["C", 0.5, 0.5, 0.4023], ["C", 0.6667, 0.8333, 0.4023], ["C", 0.5, 1.0, 0.4023], ["C", 0.6667, 0.3333, 0.4023], ["C", 0.8333, 0.6667, 0.4023], ["C", 0.8333, 0.1667, 0.4023], ["Si", 1.0, 0.5, 0.3627], ["Si", 0.1667, 0.8333, 0.3627], ["Si", 0.0, 0.0, 0.3627], ["Si", 0.1667, 0.3333, 0.3627], ["Si", 0.3333, 0.6667, 0.3627], ["Si", 0.3333, 0.1667, 0.3627], ["Si", 0.5, 0.5, 0.3627], ["Si", 0.6667, 0.8333, 0.3627], ["Si", 0.5, 1.0, 0.3627], ["Si", 0.6667, 0.3333, 0.3627], ["Si", 0.8333, 0.6667, 0.3627], ["Si", 0.8333, 0.1667, 0.3627], ["C", 0.1667, 0.6667, 0.3495], ["C", 0.3333, 0.0, 0.3495], ["C", 0.1667, 0.1667, 0.3495], ["C", 0.3333, 0.5, 0.3495], ["C", 0.5, 0.8333, 0.3495], ["C", 0.5, 0.3333, 0.3495], ["C", 0.6667, 0.6667, 0.3495], ["C", 0.8333, 0.0, 0.3495], ["C", 0.6667, 0.1667, 0.3495], ["C", 0.8333, 0.5, 0.3495], ["C", 0.0, 0.8333, 0.3495], ["C", 0.0, 0.3333, 0.3495], ["H", 0.1667, 0.6667, 0.3271], ["H", 0.3333, 0.0, 0.3271], ["H", 0.1667, 0.1667, 0.3271], ["H", 0.3333, 0.5, 0.3271], ["H", 0.5, 0.8333, 0.3271], ["H", 0.5, 0.3333, 0.3271], ["H", 0.6667, 0.6667, 0.3271], ["H", 0.8333, 0.0, 0.3271], ["H", 0.6667, 0.1667, 0.3271], ["H", 0.8333, 0.5, 0.3271], ["H", 0.0, 0.8333, 0.3271], ["H", 0.0, 0.3333, 0.3271], ["Si", 0.9992, 0.4973, 0.9989], ["Si", 0.1684, 0.8325, 0.9998], ["Si", 0.002, 0.9993, 0.0014], ["Si", 0.166, 0.3326, 0.0007], ["Si", 0.3369, 0.6655, 0.9988], ["Si", 0.3309, 0.1721, 0.9981], ["Si", 0.5027, 0.5011, 0.0018], ["Si", 0.6628, 0.828, 0.0], ["Si", 0.4981, 0.002, 0.9997], ["Si", 0.6679, 0.3339, 0.9997], ["Si", 0.8356, 0.6709, 0.9993], ["Si", 0.8283, 0.1564, 0.9976], ["C", 0.1676, 0.6638, 0.0121], ["C", 0.3313, 0.0028, 0.0123], ["C", 0.1658, 0.1664, 0.014], ["C", 0.3327, 0.4991, 0.0139], ["C", 0.4982, 0.8341, 0.013], ["C", 0.4995, 0.3315, 0.0131], ["C", 0.6686, 0.6662, 0.0143], ["C", 0.8309, 0.9949, 0.013], ["C", 0.6669, 0.1654, 0.0126], ["C", 0.8341, 0.5016, 0.0124], ["C", 0.002, 0.832, 0.0137], ["C", 0.9946, 0.3278, 0.012], ["Si", 0.1675, 0.6663, 0.052], ["Si", 0.3332, 0.0015, 0.052], ["Si", 0.1674, 0.167, 0.0528], ["Si", 0.3334, 0.5005, 0.0527], ["Si", 0.4999, 0.8338, 0.0523], ["Si", 0.4999, 0.3328, 0.0524], ["Si", 0.668, 0.6673, 0.0529], ["Si", 0.8328, 0.9996, 0.0523], ["Si", 0.6675, 0.1667, 0.0521], ["Si", 0.8339, 0.5011, 0.052], ["Si", 0.0006, 0.8331, 0.0527], ["Si", 0.9986, 0.3321, 0.0519], ["C", 0.1667, 0.5, 0.0657], ["C", 0.3333, 0.8333, 0.0657], ["C", 0.1667, 1.0, 0.0657], ["C", 0.3333, 0.3333, 0.0657], ["C", 0.5, 0.6667, 0.0657], ["C", 0.5, 0.1667, 0.0657], ["C", 0.6667, 0.5, 0.0657], ["C", 0.8333, 0.8333, 0.0657], ["C", 0.6667, 1.0, 0.0657], ["C", 0.8333, 0.3333, 0.0657], ["C", 0.0, 0.6667, 0.0657], ["C", 0.0, 0.1667, 0.0657], ["Si", 0.1667, 0.5, 0.1054], ["Si", 0.3333, 0.8333, 0.1054], ["Si", 0.1667, 1.0, 0.1054], ["Si", 0.3333, 0.3333, 0.1054], ["Si", 0.5, 0.6667, 0.1054], ["Si", 0.5, 0.1667, 0.1054], ["Si", 0.6667, 0.5, 0.1054], ["Si", 0.8333, 0.8333, 0.1054], ["Si", 0.6667, 1.0, 0.1054], ["Si", 0.8333, 0.3333, 0.1054], ["Si", 0.0, 0.6667, 0.1054], ["Si", 0.0, 0.1667, 0.1054], ["C", 0.1667, 0.6667, 0.1186], ["C", 0.3333, 0.0, 0.1186], ["C", 0.1667, 0.1667, 0.1186], ["C", 0.3333, 0.5, 0.1186], ["C", 0.5, 0.8333, 0.1186], ["C", 0.5, 0.3333, 0.1186], ["C", 0.6667, 0.6667, 0.1186], ["C", 0.8333, 0.0, 0.1186], ["C", 0.6667, 0.1667, 0.1186], ["C", 0.8333, 0.5, 0.1186], ["C", 0.0, 0.8333, 0.1186], ["C", 0.0, 0.3333, 0.1186], ["Si", 0.1667, 0.6667, 0.1581], ["Si", 0.3333, 0.0, 0.1581], ["Si", 0.1667, 0.1667, 0.1581], ["Si", 0.3333, 0.5, 0.1581], ["Si", 0.5, 0.8333, 0.1581], ["Si", 0.5, 0.3333, 0.1581], ["Si", 0.6667, 0.6667, 0.1581], ["Si", 0.8333, 0.0, 0.1581], ["Si", 0.6667, 0.1667, 0.1581], ["Si", 0.8333, 0.5, 0.1581], ["Si", 0.0, 0.8333, 0.1581], ["Si", 0.0, 0.3333, 0.1581], ["C", 1.0, 0.5, 0.1711], ["C", 0.1667, 0.8333, 0.1711], ["C", 0.0, 0.0, 0.1711], ["C", 0.1667, 0.3333, 0.1711], ["C", 0.3333, 0.6667, 0.1711], ["C", 0.3333, 0.1667, 0.1711], ["C", 0.5, 0.5, 0.1711], ["C", 0.6667, 0.8333, 0.1711], ["C", 0.5, 1.0, 0.1711], ["C", 0.6667, 0.3333, 0.1711], ["C", 0.8333, 0.6667, 0.1711], ["C", 0.8333, 0.1667, 0.1711], ["Si", 1.0, 0.5, 0.2107], ["Si", 0.1667, 0.8333, 0.2107], ["Si", 0.0, 0.0, 0.2107], ["Si", 0.1667, 0.3333, 0.2107], ["Si", 0.3333, 0.6667, 0.2107], ["Si", 0.3333, 0.1667, 0.2107], ["Si", 0.5, 0.5, 0.2107], ["Si", 0.6667, 0.8333, 0.2107], ["Si", 0.5, 1.0, 0.2107], ["Si", 0.6667, 0.3333, 0.2107], ["Si", 0.8333, 0.6667, 0.2107], ["Si", 0.8333, 0.1667, 0.2107], ["C", 0.1667, 0.6667, 0.2239], ["C", 0.3333, 0.0, 0.2239], ["C", 0.1667, 0.1667, 0.2239], ["C", 0.3333, 0.5, 0.2239], ["C", 0.5, 0.8333, 0.2239], ["C", 0.5, 0.3333, 0.2239], ["C", 0.6667, 0.6667, 0.2239], ["C", 0.8333, 0.0, 0.2239], ["C", 0.6667, 0.1667, 0.2239], ["C", 0.8333, 0.5, 0.2239], ["C", 0.0, 0.8333, 0.2239], ["C", 0.0, 0.3333, 0.2239], ["H", 0.1667, 0.6667, 0.2463], ["H", 0.3333, 0.0, 0.2463], ["H", 0.1667, 0.1667, 0.2463], ["H", 0.3333, 0.5, 0.2463], ["H", 0.5, 0.8333, 0.2463], ["H", 0.5, 0.3333, 0.2463], ["H", 0.6667, 0.6667, 0.2463], ["H", 0.8333, 0.0, 0.2463], ["H", 0.6667, 0.1667, 0.2463], ["H", 0.8333, 0.5, 0.2463], ["H", 0.0, 0.8333, 0.2463], ["H", 0.0, 0.3333, 0.2463], ["O", 0.7974, 0.362, 0.6458], ["Si", 0.6868, 0.8639, 0.6418], ["O", 0.691, 0.5334, 0.8817], ["O", 0.4296, 0.4211, 0.8678], ["O", 0.2643, 0.5851, 0.7838], ["O", 0.5852, 0.2776, 0.8434], ["O", 0.7497, 0.5534, 0.7688], ["O", 0.3547, 0.8531, 0.6531], ["O", 0.9556, 0.4541, 0.6956], ["O", 0.8431, 0.445, 0.9194], ["O", 0.1363, 0.3588, 0.6973], ["O", 0.6471, 0.8058, 0.9664], ["O", 0.0946, 0.1218, 0.7209], ["Ge", 0.4908, 0.6393, 0.9473], ["O", 0.5568, 0.6509, 0.7772], ["Si", 0.969, 0.2579, 0.8375], ["O", 0.175, 0.6792, 0.8263], ["O", 0.6799, 0.8539, 0.6078], ["Si", 0.241, 0.2768, 0.6285], ["O", 0.8943, 0.6336, 0.6577], ["O", 0.1646, 0.3284, 0.9672], ["Si", 0.1723, 0.817, 0.9322], ["O", 0.2548, 0.101, 0.76], ["O", 0.6579, 0.3584, 0.6059], ["Si", 0.9044, 0.3234, 0.6291], ["Si", 0.7191, 0.2343, 0.7259], ["Ge", 0.0187, 0.602, 0.6743], ["O", 0.3711, 0.2755, 0.6891], ["O", 0.823, 0.6455, 0.6077], ["O", 0.5854, 0.6722, 0.9156], ["O", 0.802, 0.086, 0.7766], ["Ge", 0.0286, 0.2448, 0.9014], ["Ge", 0.6655, 0.3374, 0.9301], ["O", 0.3228, 0.2096, 0.6089], ["Ge", 0.3315, 0.7602, 0.8486], ["O", 0.6096, 0.4793, 0.6516], ["O", 0.4611, 0.7424, 0.8274], ["Si", 0.018, 0.9833, 0.6448], ["O", 0.8285, 0.1969, 0.7076], ["Ge", 0.2407, 0.7248, 0.6294], ["O", 0.323, 0.1902, 0.9639], ["Si", 0.837, 0.4657, 0.7733], ["O", 0.4879, 0.0097, 0.9662], ["Ge", 0.5238, 0.4993, 0.9001], ["O", 0.7623, 0.3652, 0.8003], ["O", 0.0156, 0.9767, 0.6098], ["O", 0.3534, 0.6634, 0.9645], ["Ge", 0.7622, 0.0114, 0.9327], ["O", 0.1293, 0.2611, 0.7785], ["Si", 0.9705, 0.3134, 0.6893], ["O", 0.6013, 0.251, 0.7068], ["Si", 0.4935, 0.0045, 0.9324], ["O", 0.5099, 0.5335, 0.6059], ["O", 0.0096, 0.9983, 0.9677], ["Si", 0.5086, 0.5382, 0.6399], ["O", 0.8456, 0.6909, 0.965], ["O", 0.3451, 0.3856, 0.7382], ["O", 0.5763, 0.9167, 0.9249], ["O", 0.6153, 0.1073, 0.7474], ["Ge", 0.5916, 0.4417, 0.8518], ["O", 0.4456, 0.3538, 0.7908], ["O", 0.8427, 0.138, 0.9059], ["O", 0.166, 0.8089, 0.6085], ["Si", 0.4508, 0.1791, 0.6895], ["Ge", 0.762, 0.5, 0.6338], ["O", 0.8174, 0.3752, 0.7451], ["Ge", 0.5082, 0.0137, 0.6439], ["O", 0.9723, 0.9632, 0.7685], ["O", 0.5073, 0.5095, 0.9683], ["O", 0.8382, 0.1841, 0.6077], ["O", 0.3324, 0.668, 0.607], ["O", 0.8322, 0.9022, 0.9229], ["Ge", 0.9654, 0.1022, 0.7868], ["O", 0.3552, 0.4605, 0.9249], ["O", 0.051, 0.3989, 0.8175], ["Si", 0.6848, 0.2396, 0.8233], ["O", 0.071, 0.4022, 0.9192], ["Ge", 0.2969, 0.2794, 0.7686], ["O", 0.5033, 0.018, 0.6075], ["O", 0.5237, 0.365, 0.9223], ["O", 0.6725, 0.3346, 0.9664], ["O", 0.1278, 0.5773, 0.6494], ["Si", 0.6309, 0.0377, 0.7762], ["Ge", 0.2397, 0.2873, 0.7095], ["O", 0.1282, 0.1555, 0.6495], ["O", 0.3266, 0.0211, 0.7007], ["O", 0.6513, 0.9869, 0.653], ["Ge", 0.4452, 0.7099, 0.7913], ["O", 0.1547, 0.3228, 0.6062], ["Ge", 0.9271, 0.8519, 0.9442], ["O", 0.3414, 0.4207, 0.6466], ["O", 0.8055, 0.2287, 0.8423], ["O", 0.9629, 0.1153, 0.8231], ["O", 0.8098, 0.1251, 0.9637], ["O", 0.849, 0.9154, 0.6528], ["Si", 0.1595, 0.8967, 0.6959], ["O", 0.1484, 0.7422, 0.6938], ["O", 0.9966, 0.4911, 0.9653], ["O", 0.565, 0.7012, 0.6514], ["Si", 0.0967, 0.0109, 0.7444], ["O", 0.6589, 0.5629, 0.824], ["O", 0.4935, 0.1547, 0.6577], ["Si", 0.1227, 0.5554, 0.8021], ["O", 0.3315, 0.9254, 0.9203], ["O", 0.1376, 0.181, 0.9166], ["Ge", 0.6038, 0.5279, 0.7893], ["O", 0.1705, 0.828, 0.9661], ["O", 0.09, 0.9204, 0.6668], ["Ge", 0.2636, 0.2905, 0.9424], ["O", 0.5948, 0.1605, 0.9189], ["O", 0.007, 0.5631, 0.7811], ["O", 0.0588, 0.2862, 0.8662], ["O", 0.1203, 0.6562, 0.9219], ["O", 0.5916, 0.0921, 0.8053], ["O", 0.0549, 0.8583, 0.9213], ["O", 0.072, 0.8774, 0.7252], ["Si", 0.0035, 0.4939, 0.9314], ["O", 0.9658, 0.2762, 0.6557], ["O", 0.9837, 0.4621, 0.6063], ["O", 0.51, 0.8701, 0.773]]}, "definitions": "The barrier for holes is the channel's valence edge less the insulator's, and that for electrons is the insulator's conduction edge less the channel's. By our own rule, the glass's valence edge passes over one filled level for every 20 anions, which in oxides usually puts it 0.2 to 0.7 eV under the highest, and with nitrogen can put it further. Its conduction edge passes over up to as many empty levels that are spread over fewer than ten atoms.", "run_times": ["r²SCAN and HSE06 on the channel's crystal (8 atoms): 8 s on 16 vCPUs (Intel Xeon).", "melt, quench and vibrations of the glass with PET-MAD, 6 runs (114 atoms): 1,034 to 2,218 s each on 4 vCPUs (AMD EPYC, Intel Xeon).", "r²SCAN relaxation of the glass in the DFT code, 6 runs (114 atoms): 96 to 491 s each on 16 vCPUs (AMD EPYC).", "levels of the glass in the DFT code, once with HSE06 and twice with dielectric-dependent PBE0, 6 runs (114 atoms): 272 to 315 s each on 16 vCPUs (AMD EPYC).", "melt and quench of the insulator on the channel with PET-MAD, 10 runs (288 atoms): 1,221 to 1,894 s each on 16 vCPUs (AMD EPYC, Intel Xeon).", "r²SCAN relaxation of the stack in the DFT code, 10 runs (384 atoms): 221 to 1,138 s each on 16 vCPUs (AMD EPYC, Intel Xeon)."]}